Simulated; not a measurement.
{"formula": "CuCrZrSe4", "space_group": "Imma", "property": "magnetocrystalline anisotropy and orbital moments", "method": {"name": "r²SCAN with spin–orbit coupling, in the projected form, by second variation, without the spins' canting", "program": "dft", "known_error": "On insulators with first-row d³ or high-spin d⁵ ions in our tests, it missed the measured anisotropy by up to 0.35 meV per magnetic atom. On eight of those in the DFT code, second variation missed by up to 0.13 meV, which was half of that crystal's measured value, and gave the wrong sign for one with a tiny anisotropy. r²SCAN has no unique form for spins that can tilt. On 60 random magnets with small cells, in the DFT code but with older PAW data and coarser k-meshes, the spin–orbit part in its multicollinear form, which we trust less, differed from the projected form's by a median of 21%, and had the other sign for 6."}, "notes": ["In the calculated order, spins are parallel out to 3.80 Å, and opposed in all of the Cr–Cr pairs at 6.53 Å and in 4/5 at 7.56 Å. The real crystal's pattern can be another.", "The anisotropy is for 0 K, and includes the dipolar energy. We haven't tested the orbital moments against measurements.", "An element's sites are numbered as they come in the structure.", "The remaining notes are on the crystal's structure and ground state.", "r²SCAN can choose the wrong magnetic order, or give one to a crystal that really has none."], "caution": "Some of these results are doubtful; see the notes after them.", "structure": {"cell": {"a": 7.565, "b": 7.607, "c": 10.658}, "sites": [["Cu", "4e", 0, 0.25, 0.6206], ["Cr", "4a", 0, 0, 0], ["Zr", "4c", 0.25, 0.25, 0.25], ["Se", "8h", 0, -0.0004, 0.7577], ["Se", "8i", 0.2306, 0.25, 0.9985]], "relaxed_in": "r²SCAN", "starting_structure": "a calculated one from the Materials Project"}, "values": {"anisotropy_constant_MJ_per_m3": 0.011, "anisotropy_energy_meV_per_magnetic_atom": 0.01, "easy_axis": "b", "hard_axis": "c", "direction_is_clear_of_the_known_error": false, "orbital_moments_μB": {"spins along b": {"Cr": 0.004, "Se2": 0.002}, "spins along a": {"Cr": 0.004, "Se2": 0.003}}}, "ground_state": {"method": "r²SCAN", "program": "dft", "energy_above_hull_meV_per_atom": 9, "magnetic_order": "antiferromagnetic"}, "notes_on_the_results": {"notes": ["Spin–orbit coupling is added to the collinear state by second variation. In r²SCAN the spin moments within atomic spheres are Cr ±2.93, Se2 ±0.05 μB.", "The easiest direction comes out as b. Spins along a cost 0.0102 meV per magnetic atom more, and along c, the hardest, 0.1384. The barrier between the first two is K = 0.0107 MJ/m³, to within about 0.0002 from the k-points and their smearing. K is less than semilocal functionals usually miss by in an insulator, so which direction is easier isn't settled.", "In meV per magnetic atom, the energy along a less that along b is made of −0.0178 from spin–orbit coupling in second variation and +0.0281 from the dipolar fields between the atoms (without a sample's shape). Half the change in each element's spin–orbit energy is Cu +0.0064, Cr −0.0079, Zr −0.0003, Se −0.0157. That splits what two elements cause together equally between them, and would add up to the first part if second order were exact.", "Orbital moments are means over a site's atoms, projected on orthogonalised (Löwdin) atomic orbitals, in second variation, and positive where parallel to the atom's spin.", "The dipolar part is summed over the spin density of the run without spin–orbit coupling. It leaves out each atom's field on itself, taking an atom to be all the points that lie nearest to it. With touching spheres as the atoms, it would be +0.0271 meV per magnetic atom, in place of +0.0281.", "In its projected form, r²SCAN sees the spin density only along the direction that is being tested, so a tilt of the spins away from that direction has no exchange field. Symmetry lets the spins cant when they lie along some of these directions. The projected form leaves out the energy of that canting, which can exceed the whole anisotropy, and reverse its sign. Second variation in the multicollinear form, which includes canting but can also give an ion a false anisotropy, above all one of spin ½, would make the whole energy along a less that along b +0.0225 meV per magnetic atom, in place of +0.0102.", "The finest k-mesh has 512 points, with a smearing of 0.1 eV. The directions are compared by their free energies at that smearing. The PAW data and the cutoff, of 528 eV, are the defaults of the DFT code.", "The remaining notes are on the crystal's structure and ground state.", "Calculated moments can open a gap as narrow as this crystal's in one that is really a metal, as r²SCAN's do in TaSe₂, though a real gap may also be wider."]}, "run_times": {"this_property": ["r²SCAN single point (28 atoms, 64 k-points, spin-polarised): 31 s on 16 vCPUs (Intel Xeon).", "NumPy and SciPy, dipolar sum over the spin density: 12 s on 16 vCPUs (Intel Xeon).", "r²SCAN single point with force-theorem magnetic anisotropy, continued from the converged state, 3 runs (28 atoms, 64 k-points, spin-polarised): from 96 s to 5.3 min (512-point k-mesh for the non-self-consistent bands) on 16 vCPUs (Intel Xeon), summing to 11 min.", "Together these used 3.3 vCPU-hours."]}}